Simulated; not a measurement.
{"formula": "Ca2Rh4InSb3", "space_group": "P-4m2", "property": "relaxed structure and formation energy", "method": {"name": "r²SCAN", "program": "dft", "known_error": "On compounds other than oxides and halides in our tests, it missed measured formation enthalpies by 0.06 eV per atom and volumes by 1.6% on average. Its competing phases and elements may have used any of our builds. Put on one zero, their energies agreed within 0.13 meV per atom in nine of ten, but about one magnetic run in fifty ended in another state."}, "notes": ["A learned potential took the relaxation's first steps, and DFT finished it. No distortion of lower symmetry was looked for, except any that an order of spins or orbitals brings, so the crystal may be unstable against one.", "The values with spin–orbit coupling rest on a further run, with no atom moved. All the others leave it out.", "The hull is built from a list of measured and predicted phases of these elements, in the same method. Most of those were relaxed by a learned potential and then loosely by DFT, which in a few left the potential's cell as it was.", "In our tests the cohesive energies of 22 transition metals missed by 0.4 eV per atom on average, and a compound carries its elements' errors in proportion.", "The states at the Fermi level are averaged over about 0.1 eV.", "A label such as Rh1 counts that element's sites, in the structure's order.", "Our list of phases has no other structure of this formula, so none was compared."], "values": {"formation_energy_eV_per_atom": -0.734, "energy_above_hull_meV_per_atom": 46, "cohesive_energy_eV_per_atom": 4.33, "band_gap_eV": 0.0, "states_at_fermi_level_per_eV_per_atom": 0.54, "unenhanced_sommerfeld_coefficient_mJ_per_K2_per_mol_of_atoms": 1.27, "density_g_per_cm3": 7.68, "volume_Å3_per_atom": 21.01, "magnetic_order": "none", "formation_energy_with_spin_orbit_eV_per_atom": -0.73, "band_gap_with_spin_orbit_eV": 0.0, "states_at_fermi_level_with_spin_orbit_per_eV_per_atom": 0.53, "dimensions_of_bonding": 3, "is_polar": false, "nearest_neighbours_Å": {"Rh–Sb": 2.54, "Rh–In": 2.66, "Ca–Rh": 3.33}, "neighbours": {"Ca": "8 Rh (4 at 3.33 and 4 at 3.51 Å), 6 Sb (4 at 3.35 and 2 at 3.53 Å) and 2 In at 3.53 Å [1 more Sb at 4.20 Å]", "Rh1 and Rh2": "4 Sb at 2.62 Å, 4 Rh at 3.09 Å and 4 Ca at 3.51 Å", "Rh3": "3 Sb (1 at 2.54 and 2 at 2.66 Å), 2 In at 2.66 Å and 4 Ca at 3.33 Å", "In": "4 Rh at 2.66 Å, 4 Sb at 3.09 Å and 4 Ca at 3.53 Å [distorted cuboctahedron]", "Sb1": "4 Rh at 2.66 Å, 4 In at 3.09 Å and 4 Ca at 3.53 Å [distorted cuboctahedron]", "Sb2": "5 Rh (1 at 2.54 and 4 at 2.62 Å) and 4 Ca at 3.35 Å"}, "lowest_mixture_of_other_formulas": [{"formula": "Ca4Rh7Sb6", "space_group": "Im-3m", "share_of_atoms": 0.722, "formation_energy_eV_per_atom": -0.829, "structure_is_from": "Alexandria"}, {"formula": "Rh5In6", "space_group": "P-3m1", "share_of_atoms": 0.166, "formation_energy_eV_per_atom": -0.512, "structure_is_from": "our own calculations"}, {"formula": "Ca11InSb9", "space_group": "Iba2", "share_of_atoms": 0.058, "formation_energy_eV_per_atom": -1.168, "structure_is_from": "the Materials Project"}, {"formula": "Rh4InSb3", "space_group": "Pm", "share_of_atoms": 0.055, "formation_energy_eV_per_atom": -0.535, "structure_is_by_analogy": true}], "energy_above_that_mixture_meV_per_atom": 46}, "structure": {"cell": {"a": 4.366, "c": 11.025}, "sites": [["Ca", "2g", 0, 0.5, 0.2489], ["Rh", "1a", 0, 0, 0], ["Rh", "1b", 0.5, 0.5, 0], ["Rh", "2g", 0, 0.5, 0.6375], ["In", "1c", 0.5, 0.5, 0.5], ["Sb", "1d", 0, 0, 0.5], ["Sb", "2g", 0, 0.5, 0.868]], "relaxed_in": "r²SCAN", "before_relaxation": {"source": "a calculated one from the Alexandria database", "space_group": "P-4m2", "cell": {"a": 4.393, "c": 11.126}, "sites": [["Ca", "2g", 0, 0.5, 0.2484], ["Rh", "1a", 0, 0, 0], ["Rh", "1b", 0.5, 0.5, 0], ["Rh", "2g", 0, 0.5, 0.638], ["In", "1c", 0.5, 0.5, 0.5], ["Sb", "1d", 0, 0, 0.5], ["Sb", "2g", 0, 0.5, 0.8678]]}}, "notes_on_the_results": {"notes": ["The formation energy is relative to fcc Ca, fcc Rh, tetragonal In and rhombohedral Sb.", "No lower state came from starting with parallel or opposed spins."]}, "run_times": {"relaxation_and_ground_state": ["The learned potential PET-MAD, first guess at the structure, which DFT may not use (10 atoms): 15 s on 4 vCPUs (AMD EPYC).", "r²SCAN single point, 8 runs: from 18 s (10 atoms, 144 k-points, light settings) to 76 s (20 atoms, 72 k-points, spin-polarised, light settings) on 4 vCPUs (AMD EPYC), summing to 4.8 min.", "r²SCAN single point, 2 runs (20 atoms, 72 k-points, spin-polarised, light settings): 26 to 27 s each on 16 vCPUs (AMD EPYC).", "r²SCAN relaxation (10 atoms, 196 k-points, 5 steps): 11 s on 16 vCPUs (AMD EPYC).", "r²SCAN single point with band energies (10 atoms, 256 k-points, bands at 121 k-points): 19 s on 16 vCPUs (AMD EPYC).", "r²SCAN single point with density of states (10 atoms, 147 k-points, 1,176-point k-mesh for the density of states): 15 s on 16 vCPUs (AMD EPYC).", "r²SCAN+SOC single point with density of states (10 atoms, 147 k-points, 1,176-point k-mesh for the density of states): 48 s on 16 vCPUs (AMD EPYC).", "Together these used 59 vCPU-minutes."]}}